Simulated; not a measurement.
{"formula": "SrCa2GaN", "space_group": "P4/mmm", "property": "Bader charges", "method": {"name": "r²SCAN+rVV10, with Bader's analysis of the density", "program": "our DFT code", "known_error": "In our tests on over 100 crystals, our DFT code's and VASP's mean charges of an element differed by 0.01 e in the median, and by about 0.3 e at most, in perchlorates, where our DFT code's match a calculation with all the electrons."}, "notes": ["A Bader charge is not an oxidation state: in a salt it's usually smaller, and in an alloy it also counts how the atoms share the space.", "Our own script averages the atoms' charges, and gives any maximum of the density on a bond between two like atoms of a non-metal or metalloid to those atoms.", "Electrons between the atoms, as in an electride, count as an atom's unless the density has a maximum there.", "The remaining notes are on the crystal's structure and ground state.", "r²SCAN+rVV10 can give a metal moments that are too large, or that the real one lacks, and can choose the wrong order."], "structure": {"cell": {"a": 4.818, "c": 5.26}, "sites": [["Sr", "1a", 0, 0, 0], ["Ca", "2e", 0, 0.5, 0.5], ["Ga", "1c", 0.5, 0.5, 0], ["N", "1b", 0, 0, 0.5]], "relaxed_in": "r²SCAN+rVV10", "starting_structure": "a calculated one from the Alexandria database"}, "values": {"mean_charges_e": {"Sr": 1.3, "Ca": 1.34, "Ga": -1.93, "N": -2.05}, "mean_basin_volumes_Å3": {"Sr": 20.3, "Ca": 15.5, "Ga": 50.0, "N": 20.8}}, "ground_state": {"method": "r²SCAN+rVV10", "program": "our DFT code", "energy_above_hull_meV_per_atom": 92, "magnetic_order": "antiferromagnetic"}, "run_times": {"this_property": ["Our DFT code, r²SCAN+rVV10 single point with Bader charges (10 atoms, 360 k-points, spin-polarised): 30 s on 16 vCPUs (AMD EPYC)."]}}